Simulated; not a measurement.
{"formula": "ZrCoIrIn", "space_group": "F-43m", "property": "optical response and colour of a metal", "method": {"name": "r²SCAN", "program": "dft", "known_error": "In our tests on 21 metals, its reflectance near 633 nm missed the measured one by 4 percentage points in the median, but by 19 to 28 in copper, TiN and AuAl₂, and in an earlier test by 38 in VN."}, "notes": ["The spectrum is that of independent particles, without local fields or spin–orbit coupling. The free electrons' damping isn't calculated, but taken as 0.1 eV. The transitions between bands are smeared by 0.1 eV, and their lifetimes, which would smooth peaks and dips, are left out.", "A reflectance is a flat surface's at normal incidence, and the colour is that of its mirror reflection in daylight. They and ε are means over polarisations. The film is free-standing and has that mean ε, and the sunlight is AM1.5G. The sphere is far smaller than the wavelength, and a value for a range is a mean over photon energy. The dip is the lowest clear local minimum from 390 to 750 nm, and its place is only rough.", "These are the figures of the magnetic order that is given, and can change much with that order. The plasma energy and colour can be far off if the moments are false. Its magnetic order, with its orbitals, has less symmetry than the structure, and so adds to any difference between polarisations. Domains, or warmth, would average that part out.", "The lowest plasmon is taken as the first energy at which ε₁ rises through zero with an ε₂ under 2, or under 5 if that zero is sharp. The strongest peak of energy loss can lie far higher. Over 8 eV ε₁ often grazes zero, so the plasmon can be many eV wide, and another zero could have counted. Its energy hasn't been tested against measurement.", "The remaining notes are on the crystal's structure and ground state.", "r²SCAN can give a metal moments that are too large, or that the real one lacks, and can choose the wrong order."], "structure": {"cell": {"a": 6.424}, "sites": [["Zr", "4a", 0, 0, 0], ["Co", "4c", 0.25, 0.25, 0.25], ["Ir", "4d", 0.75, 0.75, 0.75], ["In", "4b", 0.5, 0.5, 0.5]], "relaxed_in": "r²SCAN", "starting_structure": "a calculated one from the Open Quantum Materials Database"}, "values": {"unscreened_plasma_energy_of_free_electrons_eV": 3.37, "lowest_plasmon_eV": 14.2, "interband_onset_eV": null, "reflectance_percent": {"450 nm": 48, "550 nm": 47, "633 nm": 42, "650 nm": 41}, "permittivity_at_633_nm": {"ε1": 15, "ε2": 12}, "dip_in_reflectance": {"wavelength_nm": 670, "reflectance_percent": 40}, "interband_ε2": {"0.5 eV": 41, "0.75 eV": 23, "1 eV": 11, "1.25 eV": 14, "1.5 eV": 14, "2 eV": 12, "3 eV": 18, "5 eV": 12}, "colour_CIELAB": {"L*": 74, "a*": -5, "b*": -2, "C*": 5}, "sunlight_absorbed_by_an_opaque_piece_percent": 53, "daylight_through_a_10_nm_film_percent": 23, "width_of_hyperbolic_range_eV": null, "absorption_of_a_small_sphere_in_water_um2_per_um3": {"400 to 700 nm": 8.3, "700 to 1350 nm": 5.7}, "mean_interband_ε2_from_800_to_2500_nm": 19}, "ground_state": {"method": "r²SCAN", "program": "dft", "energy_above_hull_meV_per_atom": 0, "magnetic_order": "antiferromagnetic"}, "notes_on_the_results": {"notes": ["The free electrons' plasma energy is 3.37 eV (3.5 along a, 3.5 along b and 3.2 along c). The mean ε₁ first rises through zero at 0.95 eV, but with an ε₂ of 13 that is too damped to count as a plasmon. The lowest zero that is sharp, or has little loss, is the plasmon at 14.20 eV.", "Up to 8 eV, the mean ε₂ of the transitions between bands has local peaks of 15 at 1.4 eV and 22 at 2.5 eV. It is already over 1 at 0.3 eV, the lowest energy that is looked at, so no onset is given. A clear window, in which it stays under 1 just above the plasmon, is looked for only where the plasmon lies under 5 eV.", "Between 0.5 and 5 eV, a small sphere of it in water absorbs with its most prominent peak at 0.96 eV, where its cross-section for each volume is 7.0 μm² per μm³ and ε is −1.1 + 14i for the polarisation that absorbs most. By 5 eV that cross-section has risen further, to 45. The sphere's plasmon needs ε₁ near −3.5 and a small ε₂.", "From 0.92 eV to 0.98 eV, ε₁ is negative for one polarisation and positive for another, and that is the widest of several such stretches. But to count as hyperbolic it has to be larger in size than ε₂ in both, and no such range is 0.05 eV wide. Within that stretch it comes nearest at 0.94 eV, where ε is −2.1 + 15i along a and 1.8 + 12i along c.", "The order of its spins splits polarisations that the structure makes alike, so its contrast between polarisations and any hyperbolic range may owe something to that order, and aren't given as values."]}, "run_times": {"this_property": ["r²SCAN single point with independent-particle optics (8 atoms, 640 k-points, 320-point k-mesh for the optics, 130 bands, k·p interpolation between the k-points, spin-polarised): 2.8 min on 4 vCPUs (AMD EPYC)."]}}